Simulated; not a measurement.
{"material": "YZn₃ on GaP(001)", "family": "metallic compounds on III–V and II–VI semiconductors", "design": {"semiconductor": "GaP", "face": "(001)", "contact": "YZn3"}, "name": "YZn₃ on GaP(001)", "semiconductor": "GaP", "semiconductor_face": "(001)", "contact": "YZn3", "contact_structure": "relaxed from COD 2106397", "contact_space_group": "Pnma", "spin": "none, so any magnetic order is left out", "terminating_element": null, "segregated_element": null, "method": "Periodic cells of alternating semiconductor and contact, each with two interfaces and its own orientation of the contact, which takes the strain. The learned potential PET-MAD chose each cell's endings and arrangement. Our DFT code then relaxed all but the semiconductor's middle in r²SCAN (PAW, 480 eV). A barrier joins r²SCAN's Fermi level to the bulk's HSE06 band edges through the electrostatic potential in that middle, with spin–orbit coupling in the valence edge. It and the interface energy are means of the cell's two interfaces. The interface energy is against the bulk semiconductor and the strained contact, whose strain energy is the learned potential's, at the chemical potentials given, which are in the middle of any range that is left free, and against the pure element for any added atoms. That with no reservoir has each cell at the potentials that favour it least, of those that the two crystals allow. A relaxation has settled once its forces are under 0.12 eV/Å and the next step promises under 0.03 eV, or once they are under 0.35 eV/Å and two steps have gained under 0.03 eV.", "check_against_measurements": {"summary": "This method failed its comparison with measurements on such contacts. Against 47 published barriers of cleanly laid contacts on III–V crystals, nearly all pure metals and two on an antimony-covered face, it was 0.30 eV off (root mean square), and 0.19 eV too low on average. The difference between two contacts on one crystal was 0.22 eV off, which is worse than the 0.17 eV of predicting none, though the difference between two semiconductors under one metal did beat that. These compounds, the ordered alloys and interface energies are unchecked. So these values are this method's, and aren't known to be a real contact's.", "properties": {}}, "notes": ["every interface is clean and at 0 K; the search lets the outer 3 to 4 Å of each crystal mix, which for a reactive metal can take up most or all of the contact, as that may be only 11 Å thick", "the search is short and can miss the lowest arrangement, and the barriers have no image lowering or band bending", "the k-mesh is shifted to leave out the zone's centre, so states at a band's very edge aren't sampled; a negative barrier means that the Fermi level lies in the band, and its size is rough", "VASP supplied the band edges' small steps from the k-mesh to the true extrema, and the spin–orbit shift"], "caution": "Some of these results are doubtful; see the notes after them.", "electron_barrier_eV": 0.59, "hole_barrier_eV": 1.64, "hse06_band_gap_eV": 2.23, "interface_energy_J_per_m2": 0.05, "interface_energy_with_no_reservoir_J_per_m2": 0.66, "values_are": "means over the cells", "cells_without_a_result": 0, "barrier_standard_error_eV": 0.14, "barrier_standard_error_is": "from the 0.14 eV by which such a contact's cells usually scatter", "chemical_potentials_against_the_elements_eV": {"Ga": -0.53, "P": -0.53, "Y": -0.83, "Zn": -0.28}, "cells": [{"contact_face": "(100)", "contact_strains_percent": [6.1, -3.5], "area_angstrom2": 89.1, "formula": "Ga49P54Y22Zn51", "electron_barrier_eV": 0.59, "hole_barrier_eV": 1.64, "interface_energy_J_per_m2": 0.05, "rough_electron_barriers_at_the_semiconductors_upper_and_lower_faces_from_the_field_in_its_middle_eV": [0.67, 0.52], "k_mesh": [4, 4, 1], "largest_force_eV_per_angstrom": 0.077, "relaxation_settled": true, "thickest_mixed_layer_angstrom": 2.3, "contact_atoms": 73, "contact_atoms_over_3.6_angstrom_from_the_semiconductors": 48, "structure_from_the_learned_potential": {"lattice_angstrom": [[3.854, 7.707, 0.0], [-7.707, 7.707, 0.0], [2.191, -4.95, 38.778]], "species": ["Zn", "Zn", "Zn", "Y", "Y", "Y", "Y", "Zn", "Zn", "Zn", "Zn", "Zn", "Zn", "Zn", "Zn", "Zn", "Zn", "Zn", "Zn", "Y", "Y", "Y", "Y", "Y", "P", "P", "P", "P", "P", "P", "Ga", "Ga", "Ga", "Ga", "Ga", "Ga", "P", "P", "P", "P", "P", "P", "Ga", "Ga", "Ga", "Ga", "Ga", "Ga", "P", "P", "P", "P", "P", "P", "Ga", "Ga", "Ga", "Ga", "Ga", "Ga", "P", "P", "P", "P", "P", "P", "Ga", "Ga", "Ga", "Ga", "Ga", "Ga", "P", "P", "P", "P", "P", "P", "Ga", "Ga", "Ga", "Ga", "Ga", "Ga", "P", "P", "P", "P", "P", "P", "Ga", "Ga", "Ga", "Ga", "Ga", "Ga", "P", "P", "P", "P", "P", "P", "Ga", "Ga", "Ga", "Ga", "Ga", "Ga", "P", "P", "P", "P", "P", "P", "Ga", "Ga", "Ga", "Ga", "Ga", "Ga", "P", "P", "P", "P", "P", "P", "Y", "Y", "Y", "Y", "Y", "Zn", "Zn", "Zn", "Zn", "Ga", "Zn", "Zn", "Zn", "Zn", "Zn", "Zn", "Zn", "Zn", "Y", "Y", "Y", "Y", "Zn", "Zn", "Zn", "Zn", "Zn", "Zn", "Zn", "Zn", "Zn", "Zn", "Zn", "Zn", "Zn", "Zn", "Zn", "Zn", "Y", "Y", "Y", "Y", "Zn", "Zn", "Zn", "Zn", "Zn", "Zn", "Zn", "Zn"], "cartesian_positions_angstrom": [[-1.49, 12.722, -15.974], [-3.285, 8.92, -15.652], [0.491, 4.927, -15.505], [-4.257, 11.719, -15.238], [-0.531, 7.756, -15.064], [-6.263, 7.762, -15.15], [-2.599, 4.012, -14.994], [2.379, 8.85, -14.517], [0.772, 2.788, -14.06], [1.828, 6.288, -13.895], [-1.887, 10.374, -13.931], [-3.469, 6.999, -13.872], [-1.491, 12.993, -13.579], [-4.246, 9.441, -13.31], [-0.536, 5.452, -13.054], [0.252, 9.871, -12.813], [-3.748, 13.562, -12.856], [-1.156, 2.99, -12.474], [-3.116, 4.898, -12.319], [1.886, 3.885, -11.533], [-1.882, 7.767, -11.414], [-5.731, 7.659, -11.388], [1.912, 7.742, -11.368], [-1.949, 11.529, -11.14], [-3.905, 9.636, -10.439], [0.01, 1.92, -10.448], [0.02, 5.788, -10.418], [-0.015, 9.633, -10.31], [-3.868, 13.501, -10.327], [-3.835, 5.85, -10.249], [-1.873, 5.719, -8.882], [-5.8, 9.647, -8.861], [-1.884, 1.993, -8.897], [1.868, 5.816, -8.824], [-5.786, 5.805, -8.76], [-1.948, 9.554, -8.781], [1.933, 7.753, -7.505], [1.918, 3.861, -7.511], [-1.936, 11.536, -7.489], [-5.79, 7.741, -7.471], [-1.922, 7.641, -7.471], [-1.909, 3.849, -7.5], [-0.024, 0.003, -6.106], [-0.001, 3.854, -6.109], [0.016, 7.715, -6.113], [-3.834, 3.851, -6.119], [-3.843, 7.706, -6.103], [-3.871, 11.562, -6.111], [0.0, 1.927, -4.769], [0.0, 5.781, -4.769], [0.0, 9.634, -4.769], [-3.854, 5.781, -4.769], [-3.854, 9.634, -4.769], [-3.854, 13.488, -4.769], [-5.781, 5.781, -3.406], [-5.781, 9.634, -3.406], [1.927, 5.781, -3.406], [-1.927, 1.927, -3.406], [-1.927, 5.781, -3.406], [-1.927, 9.634, -3.406], [-5.781, 7.708, -2.044], [1.927, 3.854, -2.044], [1.927, 7.708, -2.044], [-1.927, 3.854, -2.044], [-1.927, 7.708, -2.044], [-1.927, 11.561, -2.044], [-3.854, 3.854, -0.681], [-3.854, 7.708, -0.681], [-3.854, 11.561, -0.681], [0.0, 0.0, -0.681], [0.0, 3.854, -0.681], [0.0, 7.708, -0.681], [-3.854, 5.781, 0.681], [-3.854, 9.634, 0.681], [-3.854, 13.488, 0.681], [0.0, 1.927, 0.681], [0.0, 5.781, 0.681], [0.0, 9.634, 0.681], [1.927, 9.634, 2.044], [-1.927, 5.781, 2.044], [-1.927, 9.634, 2.044], [-5.781, 5.781, 2.044], [-5.781, 9.634, 2.044], [1.927, 5.781, 2.044], [-1.927, 3.854, 3.406], [-1.927, 7.708, 3.406], [-1.927, 11.561, 3.406], [-5.781, 7.708, 3.406], [1.927, 3.854, 3.406], [1.927, 7.708, 3.406], [0.0, 0.0, 4.769], [0.0, 3.854, 4.769], [0.0, 7.708, 4.769], [-3.854, 3.854, 4.769], [-3.854, 7.708, 4.769], [-3.854, 11.561, 4.769], [0.011, 1.929, 6.14], [-0.007, 5.776, 6.14], [-0.005, 9.635, 6.139], [-3.854, 5.78, 6.137], [-3.858, 9.639, 6.152], [-3.854, 13.481, 6.151], [-1.919, 1.944, 7.463], [-1.934, 5.788, 7.485], [1.917, 5.758, 7.484], [-1.917, 13.458, 7.491], [-1.93, 9.659, 7.493], [-5.781, 9.646, 7.51], [1.923, 7.715, 8.814], [-1.982, 3.857, 8.845], [-5.75, 7.685, 8.857], [-1.894, 7.725, 8.857], [-1.884, 11.557, 8.905], [1.87, 3.855, 8.907], [-3.87, 15.329, 10.129], [-3.847, 11.546, 10.174], [-3.799, 7.644, 10.196], [0.04, 7.711, 10.209], [-0.147, 3.91, 10.234], [-3.793, 3.821, 10.325], [-0.048, 1.862, 11.6], [-0.036, 5.88, 11.703], [-3.856, 9.645, 11.731], [-3.863, 13.436, 11.761], [-3.814, 5.734, 11.784], [-0.017, 9.594, 11.796], [-5.778, 7.638, 12.465], [1.75, 3.963, 12.568], [1.968, 7.613, 12.893], [-1.917, 7.608, 12.917], [-1.921, 11.473, 12.961], [0.955, 10.337, 13.97], [-0.052, 2.177, 13.963], [-4.385, 9.86, 14.21], [-3.383, 5.131, 14.378], [-0.94, 4.407, 14.761], [-4.24, 12.362, 14.944], [-4.045, 7.532, 15.038], [0.018, 8.181, 15.131], [-6.548, 8.109, 15.199], [1.121, 5.863, 15.444], [-1.774, 13.288, 15.495], [-2.294, 9.349, 15.484], [2.431, 9.089, 15.794], [-6.051, 10.622, 16.705], [-1.892, 6.547, 16.852], [-0.056, 10.671, 16.836], [-4.045, 14.274, 17.222], [-2.964, 11.515, 17.037], [-1.083, 3.817, 17.327], [-5.032, 7.766, 17.335], [0.89, 7.752, 17.42], [-3.12, 9.222, 17.968], [-5.042, 5.443, 18.109], [-1.253, 1.589, 18.328], [0.737, 5.409, 18.159], [-0.905, 8.458, 18.991], [-2.808, 4.627, 19.046], [-6.642, 8.555, 19.104], [-4.774, 12.147, 19.099], [-2.957, 13.869, 20.171], [-4.975, 10.046, 20.427], [0.829, 10.009, 20.319], [-1.063, 6.238, 20.415], [-2.016, 11.115, 20.07], [-3.927, 7.306, 20.252], [1.941, 7.188, 20.266], [-0.108, 3.456, 20.237], [-1.156, 8.626, 21.429], [-2.986, 4.628, 21.531], [-6.748, 8.372, 21.582], [-4.418, 12.212, 21.752], [-3.304, 9.582, 22.41], [-5.451, 5.381, 22.273], [-1.271, 1.632, 22.323], [0.87, 5.364, 22.325]]}, "structure_relaxed_in_r2scan": {"lattice_angstrom": [[3.854, 7.707, 0.0], [-7.707, 7.707, 0.0], [2.125, -4.944, 38.77]], "species": ["Zn", "Zn", "Zn", "Y", "Y", "Y", "Y", "Zn", "Zn", "Zn", "Zn", "Zn", "Zn", "Zn", "Zn", "Zn", "Zn", "Zn", "Zn", "Y", "Y", "Y", "Y", "Y", "P", "P", "P", "P", "P", "P", "Ga", "Ga", "Ga", "Ga", "Ga", "Ga", "P", "P", "P", "P", "P", "P", "Ga", "Ga", "Ga", "Ga", "Ga", "Ga", "P", "P", "P", "P", "P", "P", "Ga", "Ga", "Ga", "Ga", "Ga", "Ga", "P", "P", "P", "P", "P", "P", "Ga", "Ga", "Ga", "Ga", "Ga", "Ga", "P", "P", "P", "P", "P", "P", "Ga", "Ga", "Ga", "Ga", "Ga", "Ga", "P", "P", "P", "P", "P", "P", "Ga", "Ga", "Ga", "Ga", "Ga", "Ga", "P", "P", "P", "P", "P", "P", "Ga", "Ga", "Ga", "Ga", "Ga", "Ga", "P", "P", "P", "P", "P", "P", "Ga", "Ga", "Ga", "Ga", "Ga", "Ga", "P", "P", "P", "P", "P", "P", "Y", "Y", "Y", "Y", "Y", "Zn", "Zn", "Zn", "Zn", "Ga", "Zn", "Zn", "Zn", "Zn", "Zn", "Zn", "Zn", "Zn", "Y", "Y", "Y", "Y", "Zn", "Zn", "Zn", "Zn", "Zn", "Zn", "Zn", "Zn", "Zn", "Zn", "Zn", "Zn", "Zn", "Zn", "Zn", "Zn", "Y", "Y", "Y", "Y", "Zn", "Zn", "Zn", "Zn", "Zn", "Zn", "Zn", "Zn"], "cartesian_positions_angstrom": [[-1.438, 12.734, -15.987], [-3.27, 8.928, -15.644], [0.484, 4.909, -15.405], [-4.208, 11.731, -15.24], [-0.534, 7.746, -15.034], [-6.278, 7.746, -15.18], [-2.612, 4.03, -14.976], [2.413, 8.816, -14.475], [0.764, 2.77, -14.076], [1.844, 6.277, -13.894], [-1.897, 10.329, -13.904], [-3.517, 7.005, -13.909], [-1.522, 13.003, -13.593], [-4.315, 9.442, -13.345], [-0.553, 5.488, -13.002], [0.258, 9.898, -12.766], [-3.753, 13.546, -12.818], [-1.148, 3.0, -12.441], [-3.109, 4.918, -12.316], [1.881, 3.878, -11.548], [-1.918, 7.807, -11.452], [-5.727, 7.666, -11.402], [1.893, 7.721, -11.398], [-1.946, 11.539, -11.142], [-3.913, 9.638, -10.426], [-0.004, 1.925, -10.443], [0.031, 5.788, -10.398], [-0.028, 9.612, -10.3], [-3.88, 13.498, -10.33], [-3.832, 5.852, -10.257], [-1.873, 5.722, -8.912], [-5.807, 9.643, -8.881], [-1.897, 1.99, -8.924], [1.886, 5.822, -8.844], [-5.796, 5.825, -8.798], [-1.969, 9.532, -8.814], [1.933, 7.756, -7.503], [1.918, 3.864, -7.515], [-1.935, 11.537, -7.517], [-5.794, 7.74, -7.462], [-1.922, 7.637, -7.466], [-1.912, 3.851, -7.506], [-0.024, 0.004, -6.119], [-0.001, 3.851, -6.136], [0.015, 7.713, -6.129], [-3.845, 3.851, -6.148], [-3.846, 7.702, -6.119], [-3.863, 11.56, -6.142], [0.0, 1.927, -4.769], [0.0, 5.781, -4.769], [0.0, 9.634, -4.769], [-3.854, 5.781, -4.769], [-3.854, 9.634, -4.769], [-3.854, 13.488, -4.769], [-5.781, 5.781, -3.406], [-5.781, 9.634, -3.406], [1.927, 5.781, -3.406], [-1.927, 1.927, -3.406], [-1.927, 5.781, -3.406], [-1.927, 9.634, -3.406], [-5.781, 7.708, -2.044], [1.927, 3.854, -2.044], [1.927, 7.708, -2.044], [-1.927, 3.854, -2.044], [-1.927, 7.708, -2.044], [-1.927, 11.561, -2.044], [-3.854, 3.854, -0.681], [-3.854, 7.708, -0.681], [-3.854, 11.561, -0.681], [0.0, 0.0, -0.681], [0.0, 3.854, -0.681], [0.0, 7.708, -0.681], [-3.854, 5.781, 0.681], [-3.854, 9.634, 0.681], [-3.854, 13.488, 0.681], [0.0, 1.927, 0.681], [0.0, 5.781, 0.681], [0.0, 9.634, 0.681], [1.927, 9.634, 2.044], [-1.927, 5.781, 2.044], [-1.927, 9.634, 2.044], [-5.781, 5.781, 2.044], [-5.781, 9.634, 2.044], [1.927, 5.781, 2.044], [-1.927, 3.854, 3.406], [-1.927, 7.708, 3.406], [-1.927, 11.561, 3.406], [-5.781, 7.708, 3.406], [1.927, 3.854, 3.406], [1.927, 7.708, 3.406], [0.0, 0.0, 4.769], [0.0, 3.854, 4.769], [0.0, 7.708, 4.769], [-3.854, 3.854, 4.769], [-3.854, 7.708, 4.769], [-3.854, 11.561, 4.769], [0.014, 1.932, 6.128], [-0.007, 5.777, 6.128], [-0.008, 9.637, 6.129], [-3.853, 5.78, 6.122], [-3.857, 9.642, 6.14], [-3.854, 13.481, 6.139], [-1.919, 1.943, 7.468], [-1.935, 5.795, 7.492], [1.914, 5.758, 7.497], [-1.915, 13.462, 7.496], [-1.931, 9.659, 7.507], [-5.781, 9.649, 7.521], [1.926, 7.719, 8.797], [-1.986, 3.861, 8.836], [-5.743, 7.686, 8.839], [-1.898, 7.725, 8.852], [-1.885, 11.563, 8.898], [1.866, 3.86, 8.909], [-3.867, 15.332, 10.124], [-3.845, 11.544, 10.183], [-3.803, 7.657, 10.219], [0.042, 7.724, 10.211], [-0.16, 3.897, 10.253], [-3.8, 3.835, 10.341], [-0.06, 1.837, 11.581], [-0.049, 5.89, 11.676], [-3.859, 9.649, 11.721], [-3.869, 13.448, 11.727], [-3.822, 5.749, 11.778], [-0.016, 9.608, 11.774], [-5.792, 7.621, 12.521], [1.75, 3.967, 12.566], [1.941, 7.594, 12.92], [-1.894, 7.634, 12.943], [-1.974, 11.473, 13.004], [0.898, 10.329, 13.917], [-0.046, 2.179, 13.943], [-4.401, 9.846, 14.181], [-3.378, 5.109, 14.313], [-0.964, 4.38, 14.784], [-4.278, 12.369, 14.934], [-4.02, 7.524, 15.027], [-0.017, 8.179, 15.137], [-6.548, 8.156, 15.229], [1.1, 5.862, 15.452], [-1.762, 13.303, 15.482], [-2.32, 9.366, 15.481], [2.422, 9.123, 15.77], [-6.063, 10.606, 16.809], [-1.913, 6.513, 16.864], [-0.029, 10.687, 16.802], [-4.046, 14.272, 17.221], [-2.963, 11.511, 16.975], [-1.075, 3.816, 17.332], [-5.04, 7.756, 17.31], [0.911, 7.76, 17.396], [-3.126, 9.224, 17.973], [-5.039, 5.438, 18.076], [-1.206, 1.578, 18.298], [0.757, 5.426, 18.172], [-0.886, 8.455, 18.985], [-2.821, 4.569, 19.033], [-6.649, 8.52, 19.112], [-4.742, 12.161, 19.13], [-2.926, 13.856, 20.154], [-4.939, 10.029, 20.352], [0.861, 10.0, 20.369], [-1.019, 6.236, 20.485], [-1.973, 11.11, 20.059], [-3.89, 7.292, 20.235], [1.978, 7.176, 20.267], [-0.072, 3.453, 20.227], [-1.203, 8.62, 21.428], [-3.009, 4.64, 21.512], [-6.711, 8.342, 21.583], [-4.373, 12.169, 21.771], [-3.364, 9.592, 22.402], [-5.474, 5.413, 22.249], [-1.228, 1.634, 22.299], [0.883, 5.358, 22.341]]}}], "notes_on_the_results": {"notes": ["in cell 1 the two interfaces together are rich in the semiconductor's anions, as the search could choose among a face's endings and add atoms; a real contact with fewer to draw on could have another barrier", "in its cell the two crystals have mixed, so the interface isn't abrupt: the barrier there is that of the mixed layer found, and not of the contact's own crystal and face, and the interface energy includes the heat of that reaction, as far as this thin cell and short search let it go", "the search could add or remove atoms at the chemical potentials given, as if from a reservoir, and the interface energy includes what that gained; had the two crystals been their only source, with pure elements left over, the same cells would give 0.66 J/m², or less if those elements reacted in turn"]}, "run_times": ["structure search with the learned potential PET-MAD (176 atoms): 873 s on 16 vCPUs (AMD EPYC).", "r²SCAN relaxation in our DFT code (176 atoms): 170 s on 16 vCPUs (Intel Xeon).", "r²SCAN single point in our DFT code (176 atoms): 693 s on 60 vCPUs (Intel Xeon)."]}